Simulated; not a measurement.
{"formula": "Ca2Pd2Sb", "space_group": "C2/c", "property": "orbital make-up of the electronic states", "method": {"name": "r²SCAN, with Löwdin's projections of the states", "program": "our DFT code", "known_error": "In our tests on 61 crystals, our DFT code and VASP agreed within 0.05 eV on a centre and 1 point on a share nine times in ten, but another choice of orbitals often changes a share by 10 to 60% of itself, and typically moves a centre by 0.1 eV, or by 0.3 for an early metal's d and 0.7 for a metal's p."}, "notes": ["Our DFT code projects the states on free atoms' orbitals, made orthogonal by Löwdin's method, and our own script averages over energy, so counts and shares are approximate.", "A shell's centre is the mean energy of the middle 80% of its filled states, over all its element's atoms, and its marks are the means around their 10% and 90% points. Its count includes its share of the bonds, so a formally empty shell has one too.", "Energies are from the Fermi level, and states are counted down to −12 eV, or −17 for Sb 5s and Sb 5p. A shell may have gaps between its marks, so its centre is a mean and needn't be a level. Weight in a distant band can pull a mark far out, and the centre too.", "Densities of states are of both spins, and are converged to about 5%, except beside narrow peaks and in dips. Those at the Fermi level are averaged over about 0.1 eV, so beside a steep edge they take in its tail.", "The rest of the states lies in shells that aren't named, such as most elements' outer s, or in no orbital, as between the atoms. Most metals' empty p shells aren't projected on, so their neighbours' counts and shares take in part of that weight.", "The empty d shell of Ca is projected on for the shares, and not for the counts.", "The d shell of Ca is wide enough to take in part of the neighbours' states, so its weight at the Fermi level can be too high.", "These states are calculated without spin–orbit coupling, which would split Sb 5p."], "structure": {"cell": {"a": 9.951, "b": 5.66, "c": 8.228, "beta": 103.85}, "sites": [["Ca", "8f", 0.1506, 0.1478, 0.1516], ["Pd", "8f", 0.1309, 0.3744, 0.4918], ["Sb", "4e", 0, 0.6754, 0.25]], "relaxed_in": "r²SCAN", "starting_structure": "a calculated one, made by putting other elements into a structure from the Materials Project or the Crystallography Open Database and relaxing it with the learned potential PET-OMat"}, "values": {"filled_shells": {"Pd 4d": {"electrons_per_atom": 9.6, "centre_eV": -2.89, "lower_mark_eV": -4.2, "upper_mark_eV": -1.7}, "Sb 5s": {"electrons_per_atom": 1.7, "centre_eV": -9.72, "lower_mark_eV": -10.3, "upper_mark_eV": -4.3}, "Sb 5p": {"electrons_per_atom": 4.2, "centre_eV": -3.07, "lower_mark_eV": -4.9, "upper_mark_eV": -0.4}}, "states_at_the_fermi_level_per_eV_per_atom": 0.37, "mean_states_per_eV_per_atom_in_ranges_from_the_fermi_level": {"−1.5 to 0 eV": 0.45, "−0.3 to 0 eV": 0.53, "0 to 0.3 eV": 0.29, "0 to 1.5 eV": 0.36}, "shares_at_the_fermi_level_percent": {"Sb 5p": 28, "Ca 3d": 27, "Pd 4d": 23, "Sb 5s": 1, "the rest": 21}, "states_at_the_fermi_level_per_eV_per_atom_of_its_element": {"Ca 3d": 0.25, "Pd 4d": 0.21, "Sb 5s": 0.022, "Sb 5p": 0.52}}, "ground_state": {"method": "r²SCAN", "program": "our DFT code", "energy_above_hull_meV_per_atom": 34, "magnetic_order": "none"}, "notes_on_the_results": {"notes": ["Within 1.5 eV of the Fermi level the density of states, per eV and atom and averaged over about 0.1 eV, is highest (0.62) at −0.45 eV. It stays above half of that from −0.93 to +0.08 eV. Within 1.5 eV of the Fermi level it is lowest (0.17) at +0.65 eV."]}, "run_times": {"this_property": ["Our DFT code, r²SCAN single point with density of states, 2 runs (10 atoms, 320 k-points, 1,764-point k-mesh for the density of states): 50 to 53 s each on 16 vCPUs (AMD EPYC).", "Of these, the runs added for the analysis of the shells (methods run: r²SCAN) used 13 vCPU-minutes.", "Of these, the runs added for the analysis of the Fermi level (methods run: r²SCAN) used 14 vCPU-minutes.", "A calculation may also rest on runs that weren't added for it."]}}